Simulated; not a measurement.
{"formula": "Ba2AuSi", "space_group": "Cmcm", "property": "Mössbauer parameters", "of": {"nucleus": "197Au"}, "method": {"name": "r²SCAN", "program": "dft", "known_error": "Those of linear gold(I) were 11 to 38% too small, and those of square-planar gold(III) up to 1.9 mm/s off, most of all where the measured one is near zero."}, "notes": ["Spin–orbit coupling is left out, which can move the gradients at and beside Au. In our tests it moved some heavy elements' by next to nothing, and Bi's in Bi₂Se₃ by over half.", "Where the asymmetry is near 1, the signs and Vzz's axis say little.", "The line was fitted to shifts from −1.47 to +2.45 mm/s, so one outside that range may be further off."], "values": {"sites": {"Au": {"isomer_shift_mm_per_s": null, "quadrupole_splitting_mm_per_s": 0.78, "Vzz_1e21_V_per_m2": 6.65, "asymmetry": 0.82, "Vzz_axis": "along b (towards a neighbouring Ba)"}}}, "structure": {"cell": {"a": 4.967, "b": 26.232, "c": 4.296}, "sites": [["Ba", "4c", 0, 0.0646, 0.25], ["Ba", "4c", 0, 0.3145, 0.25], ["Au", "4c", 0, 0.1903, 0.25], ["Si", "4c", 0, 0.4739, 0.25]], "relaxed_in": "r²SCAN", "starting_structure": "a calculated one from the Alexandria database"}, "ground_state": {"method": "r²SCAN", "program": "dft", "energy_above_hull_meV_per_atom": 64, "magnetic_order": "none"}, "notes_on_the_results": {"notes": ["The parameters are for atoms at rest. Velocities are for the γ ray of 77.3 keV. The splitting has the sign of eQVzz, for the ground level's tabulated quadrupole moment Q of +547 mb (Stone, IAEA, INDC(NDS)-0833, 2021).", "At Au the isomer shift comes out as +8.90 mm/s.", "By Löwdin's projections in the DFT code, Au's d orbitals hold 9.71 electrons, and dxy + dx²−y² − (dxz + dyz)/2 − dz² is 0.00, with z along the axis of Vzz. These counts move charge from anions to cations, so they compare only between sites with like neighbours, and to about 0.03 electron. A positive imbalance makes Vzz more positive, but uneven p orbitals, which aren't counted, often outweigh it.", "The isomer shift is against a source in Pt, from the density at the nucleus by a straight line that is fitted to the measured shifts of 12 sites. It misses those by nearly a fifth of their range, so the shift isn't given as a value."]}, "run_times": {"this_property": ["r²SCAN single point with electric field gradients (8 atoms, 1,728 k-points): 80 s on 4 vCPUs (Intel Xeon).", "r²SCAN single point with electric field gradients on a coarser k-mesh as a check (8 atoms, 720 k-points): 81 s on 4 vCPUs (Intel Xeon).", "r²SCAN single point (8 atoms, 320 k-points): 28 s on 4 vCPUs (AMD EPYC).", "Together these used 13 vCPU-minutes."]}}